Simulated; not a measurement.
{"formula": "Zr2CrNiIr2Al2", "space_group": "P-4m2", "property": "magnetocrystalline anisotropy and orbital moments", "method": {"name": "r²SCAN with spin–orbit coupling, in the projected form, by second variation, summed by tetrahedra", "program": "dft", "known_error": "On 20 ferromagnetic metals in our tests, given their measured structures and orders, it had the measured easy direction for 16 and the anisotropy constant within a factor of two for 10, but another order can reverse its sign. r²SCAN has no unique form for spins that can tilt. On 60 random magnets with small cells, in the DFT code but with smearing, older PAW data and coarser k-meshes, the spin–orbit part in its multicollinear form, which we trust less, differed from the projected form's by a median of 21%, and had the other sign for 6. In the projected form, second variation came within 10% of self-consistent runs for 56 of the 58 of those that had both."}, "notes": ["In the calculated order, spins are parallel out to 4.32 Å, and opposed in all of the Cr–Ni pairs at 4.53 Å and in none of the Cr–Cr pairs at 6.10 Å. The real crystal's pattern can be another.", "With so heavy an element, second variation can be a third off a self-consistent result.", "The anisotropy is for 0 K, and includes the dipolar energy. We haven't tested the orbital moments against measurements.", "An element's sites are numbered as they come in the structure.", "The remaining notes are on the crystal's structure and ground state.", "r²SCAN puts the magnetic metals Cr, Fe and Co too low in energy beside many of their compounds, so one that has been made can seem unstable, most of all where that element is among its competing phases.", "r²SCAN can give a metal moments that are too large, or that the real one lacks, and can choose the wrong order."], "values": {"anisotropy_constant_MJ_per_m3": 2.51, "anisotropy_energy_meV_per_magnetic_atom": 0.98, "easy_axis": "c", "direction_is_clear_of_the_k_point_error": true, "spin_magnetisation_T": 0.19, "orbital_moments_μB": {"spins along c": {"Zr": -0.012, "Cr": 0.026, "Ni": 0.04, "Ir1": 0.032, "Ir2": 0.031}, "spins along a": {"Zr": -0.018, "Cr": 0.006, "Ni": 0.031, "Ir1": 0.011, "Ir2": 0.0}}}, "structure": {"cell": {"a": 4.316, "c": 6.685}, "sites": [["Zr", "2g", 0, 0.5, 0.2558], ["Cr", "1a", 0, 0, 0], ["Ni", "1c", 0.5, 0.5, 0.5], ["Ir", "1b", 0.5, 0.5, 0], ["Ir", "1d", 0, 0, 0.5], ["Al", "2g", 0, 0.5, 0.7415]], "relaxed_in": "r²SCAN", "starting_structure": "a calculated one from the Open Quantum Materials Database"}, "ground_state": {"method": "r²SCAN", "program": "dft", "energy_above_hull_meV_per_atom": 62, "magnetic_order": "ferrimagnetic"}, "notes_on_the_results": {"notes": ["Spin–orbit coupling is added to the collinear state by second variation. In r²SCAN the spin moments within atomic spheres are Zr −0.10, Cr 3.19, Ni −0.79, Ir1 −0.06, Ir2 −0.05, Al −0.05 μB. The magnetic atoms are taken to be those of Cr and Ni.", "The easy axis is c. Spins at right angles to it, along a, cost 0.98 meV per magnetic atom more, so K = 2.51 MJ/m³, to within about 0.03 from the k-points and how they are summed.", "In meV per magnetic atom, the energy along a less that along c is made of +0.99 from spin–orbit coupling in second variation with smearing, +0.00 from removing the smearing and −0.01 from the dipolar fields between the atoms (without a sample's shape). Half the change in each element's spin–orbit energy is Zr +0.01, Cr −0.01, Ni −0.03, Ir +0.98, Al +0.00. That splits what two elements cause together equally between them, and would add up to the first part if second order were exact.", "Orbital moments are means over a site's atoms, projected on orthogonalised (Löwdin) atomic orbitals, in second variation, and positive where parallel to the atom's spin.", "The anisotropy field 2|K|/M would be 33.2 T and the hardness 9.36, but no field, magnetic hardness or energy product is given as a value where μ₀M is under 0.2 T.", "The dipolar part is summed over the spin density of the run without spin–orbit coupling. It leaves out each atom's field on itself, taking an atom to be all the points that lie nearest to it.", "In its projected form, r²SCAN sees the spin density only along the direction that is being tested, so a tilt of the spins away from that direction has no exchange field.", "The finest k-mesh has 3,456 points. The directions' energies are summed on it by tetrahedra, which have no smearing but converge more slowly with the k-mesh. The density, the spin and orbital moments and the elements' shares have a Gaussian smearing of 0.1 eV. The PAW data and the cutoff, of 627 eV, are the defaults of the DFT code."]}, "run_times": {"this_property": ["r²SCAN single point (8 atoms, 432 k-points, spin-polarised): 77 s on 4 vCPUs (Intel Xeon).", "NumPy and SciPy, dipolar sum over the spin density: 8 s on 4 vCPUs (Intel Xeon).", "r²SCAN single point with force-theorem magnetic anisotropy, continued from the converged state (8 atoms, 432 k-points, 3,456-point k-mesh for the non-self-consistent bands, spin-polarised): 10 min on 4 vCPUs (Intel Xeon).", "Together these used 47 vCPU-minutes."]}}